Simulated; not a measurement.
{"formula": "ZnS", "space_group": "R3m", "property": "point defect", "of": {"defect": "Cu on Zn's site", "site": ["Zn", "3a", 0, 0, 0]}, "method": {"name": "r²SCAN supercell at one k-point, searched from several starting structures in PBEsol, corrected for its size, and set against HSE06's band edges", "program": "VASP 6.6.1, with our DFT code for the band edges and the permittivity, and pydefect 0.10.1 for the correction", "known_error": "Twenty-four acceptors' levels were 0.26 eV from measured ones on average, and mostly too deep; formation energies were 0.5 eV off for Schottky and Frenkel pairs, nearly all in halides, and a like calculation of neutral oxygen vacancies was 0.8 eV off."}, "notes": ["Where Cu has a partly filled d or f shell, its levels are less sure, since r²SCAN misplaces such a shell.", "Each charge's spin was chosen in PBEsol, at a k-point that splits degenerate levels, so a higher one may be the true one. Only the nearest neighbours are listed, so longer bonds may be left out. HSE06 often makes so wide a gap too narrow, by a few tenths of an eV or, in the widest, by over 2 eV, so levels may lie further from one edge or both than is given, and one just inside the true gap may be missed. The edges' error also passes into the formation energies of charged states, and of those with a shallow or localised carrier.", "The remaining notes are on the crystal's structure and ground state.", "The gap in r²SCAN is typically 20 to 30% too narrow, by our tests."], "caution": "Some of these results are doubtful; see the notes after them.", "structure": {"cell": {"a": 3.807, "c": 46.802}, "sites": [["Zn", "3a", 0, 0, 0], ["Zn", "3a", 0, 0, 0.1334], ["Zn", "3a", 0, 0, 0.2667], ["Zn", "3a", 0, 0, 0.4001], ["Zn", "3a", 0, 0, 0.5335], ["S", "3a", 0, 0, 0.0499], ["S", "3a", 0, 0, 0.1833], ["S", "3a", 0, 0, 0.3166], ["S", "3a", 0, 0, 0.45], ["S", "3a", 0, 0, 0.5834]], "relaxed_in": "r²SCAN", "starting_structure": "a measured one from the Crystallography Open Database"}, "values": {"host_band_gap_eV": 3.42, "stable_charges": [0, -1], "further_charges_may_be_stable": true, "transition_levels": [{"charges": "0/-1", "above_valence_band_eV": 1.2, "below_conduction_band_eV": 2.22}], "formation_energy_with_fermi_level_at_valence_band_top_eV": {"0": 0.55, "-1": 1.75}, "formation_energy_with_fermi_level_in_mid_gap_eV": 0.04, "growth_for_these_energies": {"favours_the_defect": "most", "chemical_potentials_from_elements_at_0_K_eV": {"Cu": -0.2, "Zn": -1.59}, "in_equilibrium_with": ["solid CuS from the Materials Project"]}, "unpaired_electrons": {"0": 1, "-1": 0}, "capture_of_a_carrier": {"charge_before": 0, "captures": "electron", "zero_phonon_line_eV": 2.22, "relaxation_energy_eV": 0.2, "mean_phonon_energy_meV": 34, "huang_rhys_factor": 5.7, "classical_barrier_to_nonradiative_capture_eV": 5.22, "emission_peak_if_radiative_eV": 2.02, "emission_width_at_300_K_eV": 0.25}}, "measured": ["Measured on ZnS (phase not stated): defect level above the valence band 1250 meV (for Cu, acceptor).", "Measured on ZnS (phase not stated): defect level above the valence band 1.3 eV (for Cu, acceptor, approximate).", "Measured on ZnS (zinc blende, F-43m): defect level above the valence band 1.2 eV (for Cu, acceptor)."], "ground_state": {"method": "r²SCAN", "program": "our DFT code", "energy_above_hull_meV_per_atom": 0, "magnetic_order": "none"}, "notes_on_the_results": {"notes": ["Charges from +3 to −3 were calculated, in a supercell of 70 atoms whose images lie 10.1 Å apart. There, at one k-point, VASP relaxed 22 defect structures with PBEsol, and then, with r²SCAN, the best at each charge that the defect held. A relaxation stops, often at its first step in the second functional, once it is predicted to gain under 4 meV more in the first or 8 meV in the second, and that gain is counted. One that runs out of steps may have up to 50 meV left. The size correction (after Kumagai and Oba) uses a static permittivity of 8.3 to 8.7 by axis. Of three sites it is on the one that is lowest at a charge of −1, by 0.01 and 0.02 eV in PBEsol. Its other charges were started only there, and on another site its levels may differ. Of the five sites that Zn has, only three were calculated.", "Aligned by the mean electrostatic potential, HSE06's valence-band top lies 0.46 eV below r²SCAN's, and its conduction-band bottom 0.20 eV above r²SCAN's, whose gap is 2.77 eV with the supercell's settings. Unless it is said below, a deep level stays put while those edges move, so its depth changes by that edge's shift.", "At a charge of −1, it has 4 S at 2.29 Å, where Zn had 4 S at 2.33 Å. At a charge of 0, with one unpaired electron and 45% of the atoms' spin on one Cu, it has 4 S at 2.27 to 2.30 Å, where Zn had 4 S at 2.33 Å. At a charge of +1, with two unpaired electrons, it has 4 S at 2.29 Å, where Zn had 4 S at 2.33 Å.", "At a charge of 0 the defect can capture an electron from the conduction-band bottom, which frees 2.22 eV. The atoms then move, by 1.3 amu^½ Å in mass-weighted distance, and give 0.20 eV to phonons, so the emission peaks at 2.02 eV. Of that relaxation, 0.10 eV is the correction for the cell's size, mostly for the ions' polarisation beyond it. The motion and its forces are only those within the cell. By the forces that set off that motion, the phonons' mean energy is 34 meV, and so the Huang–Rhys factor is 5.7. That makes the band 0.19 eV wide at half its height in the cold, and 0.25 eV at 300 K. The two states' parabolas cross 5.2 eV up, which is the classical barrier to capture without light. Any error in HSE06's gap passes into these energies. Stiff modes rule the phonons' mean energy, so the Huang–Rhys factor is a lower bound. In our tests in GaN, this method's emission peaks were 0.15 to 0.9 eV too low.", "The energy at a charge of +1 turns on whether one of its orbitals shifts with a band edge from r²SCAN to HSE06, so neither that nor its levels are settled. Whether a charge more positive than 0 is stable isn't known, since that turns on an energy that this method can't give.", "These numbers aren't settled, and are only for information. With the Fermi level at the valence-band top, the formation energy came out at 0.30 eV at a charge of +1. Counted from the valence-band top, the runs put the level (+1/0) at 0.24 eV.", "With the Fermi level less than 1.67 eV below the conduction-band bottom its energy is below zero, so it would form until it had pushed the Fermi level back.", "Another form of this crystal is 2 meV per atom lower, so this one may be unstable to a distortion that this supercell can't hold."]}, "run_times": {"this_property": ["Our DFT code, r²SCAN single point (10 atoms, 64 k-points): 6 s on 4 vCPUs (Intel Xeon).", "Our DFT code, HSE06 single point (10 atoms, 64 k-points): 31 s on 16 vCPUs (Intel Xeon).", "Our DFT code, r²SCAN single point with band energies (10 atoms, 121 k-points, bands at 4 k-points): 17 s on 4 vCPUs (Intel Xeon).", "Our DFT code, r²SCAN DFPT Γ-point phonons, permittivity and Born charges with their ground state (10 atoms, 100 k-points, 240-point k-mesh for the field's response in a reduced basis): 8.2 min on 16 vCPUs (Intel Xeon).", "pydefect, finite-size charge corrections, 25 runs: 2 to 3 s each on 4 vCPUs (AMD EPYC), summing to 57 s.", "Its runs, timed or not, include those on the perfect crystal, and any on an element, but not those behind its hull of competing phases."]}}